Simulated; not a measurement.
{"formula": "ZnGaON", "space_group": "Pmc2_1", "property": "lattice thermal conductivity", "of": {"temperature_K": 600}, "method": {"name": "the phonons' Boltzmann equation with three-phonon, four-phonon and isotope scattering, and wave-like tunnelling between branches, on forces from r²SCAN", "program": "The DFT code, phono3py 4.13 and FourPhonon 1.3, with our own scripts for the force constants", "known_error": "In our test of r²SCAN near 300 K on 44 crystals that are bonded in three dimensions, it lay typically 13% above single crystals' measured values and 50% above polycrystals', and one in ten was off by a factor of 2."}, "notes": ["The conductivity is a mean over directions, for the perfect lattice as it is at 0 K, whether or not that survives to this temperature.", "The force constants were fitted to the forces in 178 randomly displaced supercells, with Born charges found by perturbation theory with r²SCAN.", "The strongest bonds set the cubic forces' share, which says little of a loosely held atom.", "The carriers' medians are weighted by the heat that each mode carries, and that of the free path needn't be the product of the other two. These medians follow whichever modes still carry the heat, so more scattering can raise them.", "Branches are counted from the lowest at each wavevector.", "The phonons' mesh has 1,215 wavevectors, and a listed mode's share of the heat is that of all its equivalent wavevectors together. The modes nearest Γ also stand for the longer waves that the mesh misses, so their shares, and those of the lowest frequencies, depend on the mesh.", "Tunnelling between branches is in the conductivity, and is left out of the shares of the heat and of the medians.", "The crystal is taken as perfectly ordered, and any mixing of its elements on one kind of site, as in a solid solution, would usually lower the conductivity, and greatly if their masses differ widely.", "Wavevectors q are in the reciprocal axes of the conventional cell.", "The remaining notes are on the crystal's structure and ground state.", "The gap of an oxide of Zn, Cd, In or tetravalent Sn in r²SCAN is often half the real one."], "values": {"conductivity_W_per_m_K": 16, "conductivity_by_axis_W_per_m_K": {"a": 18, "b": 15, "c": 17}, "isotopically_pure_conductivity_W_per_m_K": 17, "conductivity_in_100_nm_grains_W_per_m_K": 8.7, "conductivity_by_axis_within_one_100_nm_grain_W_per_m_K": {"a": 10, "b": 7.7, "c": 8.4}, "frequency_below_which_heat_is_carried_in_100_nm_grains_cm-1": {"50%": 103, "90%": 225}, "percent_of_heat_by_the_lowest_three_branches_in_100_nm_grains": 61, "lattice_thermal_diffusivity_mm2_per_s": 5.0, "isochoric_heat_capacity_MJ_per_m3_K": 3.28, "heat_carriers": {"median_free_path_nm": 100, "median_speed_km_per_s": 3.3, "median_lifetime_ps": 22, "percent_of_heat_capacity_that_carries_half_the_heat": 0.62}, "frequency_below_which_heat_is_carried_cm-1": {"50%": 65, "90%": 179}, "percent_of_heat_by_frequency_cm-1": {"0 to 50": 32, "50 to 75": 23, "75 to 100": 14, "100 to 125": 9, "125 to 150": 6, "150 to 175": 5, "175 to 200": 3, "200 to 225": 2, "225 to 250": 1, "over 250": 4}, "percent_of_heat_by_branch": {"1": 28, "2": 26, "3": 24, "4": 3, "5": 2, "6": 3, "7 to 24": 15}, "modes_that_carry_the_most_heat": [{"branch": 3, "at": "q = (1/15, 0, 0)", "equivalent_wavevectors": 2, "frequency_cm-1": 48, "speed_km_per_s": 6.6, "lifetime_ps": 95, "percent_of_heat": 3.6}, {"branch": 1, "at": "q = (1/15, 1/9, 1/9)", "equivalent_wavevectors": 8, "frequency_cm-1": 40, "speed_km_per_s": 3.3, "lifetime_ps": 93, "percent_of_heat": 2.6}, {"branch": 3, "at": "q = (0, 1/9, 0)", "equivalent_wavevectors": 2, "frequency_cm-1": 43, "speed_km_per_s": 6.5, "lifetime_ps": 76, "percent_of_heat": 2.6}, {"branch": 2, "at": "q = (1/15, 1/9, 1/9)", "equivalent_wavevectors": 8, "frequency_cm-1": 43, "speed_km_per_s": 3.6, "lifetime_ps": 73, "percent_of_heat": 2.4}, {"branch": 3, "at": "q = (0, 0, 1/9)", "equivalent_wavevectors": 2, "frequency_cm-1": 51, "speed_km_per_s": 7.0, "lifetime_ps": 55, "percent_of_heat": 2.4}, {"branch": 3, "at": "q = (1/15, 1/9, 0)", "equivalent_wavevectors": 4, "frequency_cm-1": 64, "speed_km_per_s": 6.5, "lifetime_ps": 34, "percent_of_heat": 2.1}, {"branch": 3, "at": "q = (1/15, 0, 1/9)", "equivalent_wavevectors": 4, "frequency_cm-1": 64, "speed_km_per_s": 6.3, "lifetime_ps": 35, "percent_of_heat": 2.1}, {"branch": 2, "at": "q = (0, 1/9, 1/9)", "equivalent_wavevectors": 4, "frequency_cm-1": 36, "speed_km_per_s": 3.8, "lifetime_ps": 96, "percent_of_heat": 2.0}], "heat_capacity_weighted_anharmonic_linewidth_percent_of_frequency": 2.4, "cubic_forces_at_classical_thermal_displacements_percent_of_harmonic": 25, "four_phonon_percent_of_heat_carrying_phonons_scattering": 14, "tunnelling_percent_of_conductivity": 2}, "structure": {"cell": {"a": 3.203, "b": 5.593, "c": 5.199}, "sites": [["Zn", "2a", 0, 0.1532, 0], ["Ga", "2b", 0.5, 0.329, 0.4868], ["O", "2b", 0.5, 0.3481, 0.8582], ["N", "2a", 0, 0.1821, 0.3791]], "relaxed_in": "r²SCAN", "starting_structure": "a calculated one from the Open Quantum Materials Database"}, "ground_state": {"method": "r²SCAN", "program": "dft", "energy_above_hull_meV_per_atom": 42, "magnetic_order": "none"}, "notes_on_the_results": {"notes": ["The conductivity would be 16% higher without four-phonon scattering, and 1% lower in the relaxation-time approximation.", "Our own correction for the longest sound waves, which phono3py's mesh samples poorly, gives 14% of the conductivity.", "The grains' walls are taken to scatter every phonon. The conductivity in grains includes 0.28 W/(m K) of tunnelling, which was calculated again with the walls' scattering added to the modes' widths. The values by axis within one grain include tunnelling.", "By the fitted force constants, the lowest optical mode at Γ is 109 cm⁻¹, moving the atoms mostly along a, with 88% of its kinetic energy on Zn; and the lowest mode of the waves that double the cell, at q = (0, 1/2, 0), is 79 cm⁻¹, moving the atoms mostly along a, with 49% of its kinetic energy on Ga and 35% on Zn. A mode can be low because its atoms are heavy, so these shares needn't show which atom is held most loosely.", "A separate calculation of its harmonic spectrum, by frozen waves, found no imaginary mode at its own wavevectors.", "The remaining notes are on the crystal's structure and ground state.", "The crystal lies 42 meV per atom above another structure of this formula, one from our own calculations in space group P3m1."]}, "run_times": {"this_property": ["Drawing of randomly displaced supercells: 2 s on 4 vCPUs (AMD EPYC).", "r²SCAN single point, 148 runs: from 7 s (24 atoms, 18 k-points) to 29 s (40 atoms, 15 k-points) on 4 vCPUs (AMD EPYC), summing to 38 min.", "r²SCAN single point, 34 runs: from 6 s (40 atoms, 18 k-points) to 12 s (40 atoms, 3×3×3 k-mesh) on 16 vCPUs, summing to 4.6 min.", "r²SCAN DFPT permittivity and Born charges with their ground state (8 atoms, 160 k-points, further k-points of its own for the field's response): 28 s on 16 vCPUs (AMD EPYC).", "phono3py and FourPhonon, phonon Boltzmann transport with three-phonon scattering and randomly sampled four-phonon processes, after a fit of force constants to given forces (8 atoms, 1,215 three-phonon q-points): 3.1 min on 16 vCPUs (Intel Xeon).", "Together these used 4.7 vCPU-hours."]}}